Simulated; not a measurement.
{"formula": "Ta2Mn3Ru", "space_group": "P6_3/mmc", "property": "orbital make-up of the electronic states", "method": {"name": "r²SCAN, with Löwdin's projections of the states", "program": "our DFT code", "known_error": "In our tests on 61 crystals, our DFT code and VASP agreed within 0.05 eV on a centre and 1 point on a share nine times in ten, but another choice of orbitals often changes a share by 10 to 60% of itself, and typically moves a centre by 0.1 eV, or by 0.3 for an early metal's d and 0.7 for a metal's p."}, "notes": ["Our DFT code projects the states on free atoms' orbitals, made orthogonal by Löwdin's method, and our own script averages over energy, so counts and shares are approximate.", "A shell's centre is the mean energy of the middle 80% of its filled states, over all its element's atoms, and its marks are the means around their 10% and 90% points. Its count includes its share of the bonds, so a formally empty shell has one too.", "Energies are from the Fermi level, and states are counted down to −12 eV, or −17 for Ta 5d. A shell may have gaps between its marks, so its centre is a mean and needn't be a level. Weight in a distant band can pull a mark far out, and the centre too.", "Densities of states are of both spins, and are converged to about 5%, except beside narrow peaks and in dips. Those at the Fermi level are averaged over about 0.1 eV, so beside a steep edge they take in its tail.", "The rest of the states lies in shells that aren't named, such as most elements' outer s, or in no orbital, as between the atoms. Most metals' empty p shells aren't projected on, so their neighbours' counts and shares take in part of that weight.", "These states are calculated without spin–orbit coupling, which would split Ta 5d.", "The remaining notes are on the crystal's structure and ground state.", "A non-collinear magnetic order, of which none was calculated, may be lower.", "r²SCAN can give a metal moments that are too large, or that the real one lacks, and can choose the wrong order."], "caution": "The crystal's structure or ground state is in some doubt; see the notes after the results.", "structure": {"cell": {"a": 4.927, "c": 8.16}, "sites": [["Ta", "4f", "1/3", "2/3", 0.0691], ["Mn", "6h", 0.8281, 0.6562, 0.25], ["Ru", "2a", 0, 0, 0]], "relaxed_in": "r²SCAN", "starting_structure": "a calculated one from the Alexandria database"}, "values": {"filled_shells": {"Ta 5d": {"electrons_per_atom": 4.0, "centre_eV": -2.44, "lower_mark_eV": -4.8, "upper_mark_eV": -0.5}, "Mn 3d": {"electrons_per_atom": 5.7, "centre_eV": -2.62, "lower_mark_eV": -4.5, "upper_mark_eV": -0.8}, "Ru 4d": {"electrons_per_atom": 7.3, "centre_eV": -3.28, "lower_mark_eV": -5.0, "upper_mark_eV": -1.2}}, "states_at_the_fermi_level_per_eV_per_atom": 0.74, "mean_states_per_eV_per_atom_in_ranges_from_the_fermi_level": {"−1.5 to 0 eV": 0.97, "−0.3 to 0 eV": 0.71, "0 to 0.3 eV": 0.94, "0 to 1.5 eV": 1.03}, "shares_at_the_fermi_level_percent": {"Mn 3d": 39, "Ta 5d": 38, "Ru 4d": 12, "the rest": 10}, "states_at_the_fermi_level_per_eV_per_atom_of_its_element": {"Ta 5d": 0.85, "Mn 3d": 0.58, "Ru 4d": 0.54}}, "ground_state": {"method": "r²SCAN", "program": "our DFT code", "energy_above_hull_meV_per_atom": 21, "magnetic_order": "antiferromagnetic"}, "notes_on_the_results": {"notes": ["Within 1.5 eV of the Fermi level the density of states, per eV and atom and averaged over about 0.1 eV, is highest (1.38) at −1.45 eV. Within 1.5 eV of the Fermi level it is lowest (0.62) at −0.45 eV.", "The remaining notes are on the crystal's structure and ground state.", "In its magnetic order, a distortion strains the crystal by up to 0.9% and shifts atoms by up to 0.04 Å, which is averaged out in the structure that is given."]}, "run_times": {"this_property": ["Our DFT code, r²SCAN single point with density of states (24 atoms, 175 k-points, 832-point k-mesh for the density of states, spin-polarised): 3.0 min on 16 vCPUs (AMD EPYC)."]}}